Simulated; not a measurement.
{"formula": "AgTeSeBr", "space_group": "P2_1/c", "property": "electric field gradients and quadrupole couplings", "method": {"name": "r²SCAN+rVV10", "program": "dft", "known_error": "In our tests on 74 crystals, 83 quadrupole couplings of various elements lay typically 10% from the measured ones, and within 25% four times in five, though small ones can be far off."}, "notes": ["The gradients are for atoms at rest. Vzz is the tensor's principal value of largest size. A coupling is the size of eQVzz/h, for the isotope's tabulated quadrupole moment Q (Stone, IAEA, INDC(NDS)-0833, 2021).", "Spin–orbit coupling is left out, which can move the gradients at and beside Te. In our tests it moved some heavy elements' by next to nothing, and Bi's in Bi₂Se₃ by over half.", "The remaining notes are on the crystal's structure and ground state.", "r²SCAN+rVV10 puts Cu's and Ag's filled d levels too high, so such a compound's gap is typically 0.6 to 1.1 eV too narrow, and can close."], "values": {"sites": {"Ag": {"Vzz_1e21_V_per_m2": 3.76, "asymmetry": 0.21}, "Te": {"Vzz_1e21_V_per_m2": -87.5, "asymmetry": 0.37}, "Se": {"Vzz_1e21_V_per_m2": -35.0, "asymmetry": 0.7}, "Br": {"Vzz_1e21_V_per_m2": -16.1, "asymmetry": 0.58, "Vzz_axis": "at 78° to its shortest bond (to Ag)", "isotope": "79Br", "quadrupole_coupling_size_MHz": 120, "highest_NQR_line_MHz": 63.6}}}, "structure": {"cell": {"a": 8.751, "b": 4.612, "c": 12.769, "beta": 117.42}, "sites": [["Ag", "4e", 0.1995, 0.086, 0.2578], ["Te", "4e", 0.2925, -0.0052, 0.642], ["Se", "4e", 0.453, 0.7005, 0.3549], ["Br", "4e", 0.0994, 0.1652, 0.9038]], "relaxed_in": "r²SCAN+rVV10", "starting_structure": "a guess, made by putting other elements into another crystal's structure, and relaxing or resizing it with learned potentials"}, "ground_state": {"method": "r²SCAN+rVV10", "program": "dft", "energy_above_hull_meV_per_atom": 0, "magnetic_order": "none"}, "notes_on_the_results": {"notes": ["By Löwdin's projections, Br's p orbital along the axis of Vzz holds 1.92 electrons, and the two across it 1.80 each on average. These counts move charge from anions to cations, so they compare only between sites with like neighbours, and to about 0.03 electron. In our tests an imbalance of under 0.2 electron followed the gradient poorly."]}, "run_times": {"this_property": ["r²SCAN+rVV10 single point with electric field gradients (16 atoms, 96 k-points): 19 s on 16 vCPUs (Intel Xeon).", "r²SCAN+rVV10 single point (16 atoms, 96 k-points): 31 s on 16 vCPUs (Intel Xeon).", "Together these used 13 vCPU-minutes."]}}